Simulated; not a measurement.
{"title": "Electromigration barriers: the Al adatom on CuAl2(001)", "crystal": {"formula": "CuAl2", "structure": "θ phase", "space group": "I4/mcm (140)", "r²SCAN conventional cell's edges in Å, and its angles": [6.002, 6.002, 4.799, 90.0, 90.0, 90.0]}, "face": "An ideal cut, bare and relaxed, with no search for a reconstruction or segregation. It has Al outermost. Of this plane's 2 ideal cuts it's the lowest in r²SCAN, at the exact composition. Those cuts are all between whole layers. A face with only part of its top layer wasn't among them, and can be lower.", "method": "Plane-wave PAW DFT, in a periodic slab of 96 atoms, 8.2 Å thick, with its lowest layers held, about 15 Å of vacuum and a dipole correction, at the perfect crystal's lattice at 0 K, with no spin–orbit coupling or zero-point energy. The learned potential PET-MAD proposed the starting structures, and gives none of the values. Structures and vibrations are r²SCAN's, without spin, with 0.25 eV of Gaussian smearing and k-points about 0.26 Å⁻¹ apart. Energies are single points on an interpolated mesh that is twice as fine, extrapolated from 0.15 eV of smearing to none, each with a search for lower electronic and magnetic states at 0.26 Å⁻¹. PBEsol and RPBE take those structures, scaled to their own volumes of the crystal. The smooth cutoff's middle is 450 eV in r²SCAN and 360 eV in the others. The vibrations of the saddle of hop 2, the saddle of hop 3 and the saddle of hop 4 were run separately, in 17 minutes on an H100, and aren't among its listed runs.", "lab_check": "This method missed its lab check. The main method differed from 11 measured barriers of a metal's own adatom, on faces of Al, Cu, Ir, Rh and W, by 22% on average (9 too high), and gave no value for 1 more. Our limit for passing is 20%. Vacancies, formation energies and compounds' faces are unchecked.", "our_tests": "In r²SCAN, on pure metals, larger slabs moved 47 defects' easiest barriers on average by 5% of their mean size (0.29 eV at most, and 8 by over 10%), their formation energies by 10% (0.22 eV, and 22), and 39 activation energies by 4% (0.28 eV, and 7). Denser k-points moved barriers and activation energies by under 1% on average, and δD's prefactor by up to twofold. Compounds' faces weren't tested so. A search can miss a lower form or route. ", "about": "As this defect travels it carries 1 Al atom with it. A migration barrier is the highest saddle of the lowest route found on which the defect advances without end, over the lowest form that has the same atoms, which needn't lie on that route. How much it carries depends on its number too, so the activation energy adds its formation energy, with atoms taken from or given to the bulk. That is an effective energy at 300 °C, with the chemical potentials that the bulk's single defects set at the exact composition. δD is its number per area in equilibrium, with its vibrations' entropy, times its diffusion coefficient and an atom's volume, on a terrace with no steps or thermal expansion. Neither δD nor the activation energy is given where it forms for under 0.15 eV in this slab, since a face with so cheap a defect wouldn't stay as it was cut. Rates are from classical harmonic transition-state theory, with the forms in equilibrium with each other, and are poor for barriers under about 0.15 eV. All methods use r²SCAN's vibrations of all the free atoms, in which any mode under 0.7 THz counts as that, but for a saddle's unstable one. Diffusion is that of a walk on the listed hops. A hop with no prefactor of its own takes that of r²SCAN's limiting one, and a form with no vibrations of its own takes the entropy of r²SCAN's lowest. The walk's count of parallel paths can be threefold off. The temperatures stand for a working chip, an accelerated test and the hottest step in making its wiring, at zero pressure. The current's force isn't calculated here. Lengths are in Å, volumes in Å³, charges in e and moments in μB. Bader charges are rough, and are left out where the program found their basins unstable.", "search": {"about": "The potential tried the extra atom's hops, alone and in exchange with a neighbour. The defect could have at most two further misplaced atoms or empty sites, within about 5 Å, and no deeper than 1.6 Å. It sought no saddle over 7 eV. r²SCAN screened the likely hops by single points, and refined the lowest routes by climbing-image elastic bands.", "on the potential": {"forms": 6, "elastic bands": 57}, "in r²SCAN": {"single points": 15, "relaxations": 7, "elastic bands": 9}}, "supercell": [[12.0034, 0.0, 0.0], [0.0, 12.0034, 0.0], [0.0, 0.0, 23.0]], "top layers of the clean face, in r²SCAN": {"Al": {"mean Bader charge": 0.8}, "Cu": {"mean Bader charge": -2.55}}, "forms, with energies over each method's lowest": [{"form": 1, "energy, eV": {"r²SCAN": 0.0, "PBEsol": 0.0, "RPBE": 0.0}, "in r²SCAN": {"parts": [{"part": "Al adatom", "height over the top": 1.63, "straight beneath": "Cu, 2.7 down", "neighbours": {"Al": "4 at 2.67", "Cu": "1 at 2.69"}, "Bader charge": 0.04}], "structure": {"elements, in order": "Al16Cu16Al49Cu16", "positions": [[5.046, 3.9565, 7.6998], [2.0452, 5.046, 7.6998], [0.9557, 2.0452, 7.6998], [3.9565, 0.9557, 7.6998], [5.046, 9.9582, 7.6998], [2.0452, 11.0477, 7.6998], [0.9557, 8.0469, 7.6998], [3.9565, 6.9574, 7.6998], [11.0477, 3.9565, 7.6998], [8.0469, 5.046, 7.6998], [6.9574, 2.0452, 7.6998], [9.9582, 0.9557, 7.6998], [11.0477, 9.9582, 7.6998], [8.0469, 11.0477, 7.6998], [6.9574, 8.0469, 7.6998], [9.9582, 6.9574, 7.6998], [3.0008, 3.0008, 6.5], [0.0, 0.0, 6.5], [0.0, 0.0, 8.8997], [3.0008, 3.0008, 8.8997], [3.0008, 9.0025, 6.5], [0.0, 6.0017, 6.5], [0.0, 6.0017, 8.8997], [3.0008, 9.0025, 8.8997], [9.0025, 3.0008, 6.5], [6.0017, 0.0, 6.5], [6.0017, 0.0, 8.8997], [9.0025, 3.0008, 8.8997], [9.0025, 9.0025, 6.5], [6.0017, 6.0017, 6.5], [6.0017, 6.0017, 8.8997], [9.0025, 9.0025, 8.8997], [2.0395, 0.9554, 10.0411], [5.0463, 2.0395, 10.0411], [3.9622, 5.0463, 10.0412], [0.9554, 3.9622, 10.0411], [5.0441, 3.9488, 12.4959], [2.0528, 5.044, 12.4959], [0.9577, 2.0531, 12.496], [3.9487, 0.9575, 12.4958], [2.0186, 0.9969, 14.8811], [5.0051, 2.019, 14.8805], [3.9828, 5.0048, 14.8804], [0.9977, 3.9841, 14.8813], [2.0449, 6.9515, 10.0501], [5.045, 8.043, 10.0481], [3.9568, 11.0535, 10.0503], [0.9566, 9.9621, 10.048], [5.0424, 9.9574, 12.4728], [2.0472, 11.0651, 12.463], [0.9588, 8.0477, 12.4727], [3.9543, 6.9396, 12.4631], [2.1404, 6.8944, 14.6714], [5.07, 8.0664, 14.7233], [3.8608, 11.1104, 14.6715], [0.9316, 9.9389, 14.7233], [8.0431, 0.9566, 10.048], [11.0536, 2.0449, 10.0501], [9.962, 5.0451, 10.048], [6.9515, 3.9569, 10.0503], [11.0652, 3.9545, 12.4627], [8.0476, 5.0424, 12.4727], [6.9398, 2.0473, 12.463], [9.9574, 0.959, 12.473], [8.066, 0.9316, 14.7234], [11.1113, 2.1415, 14.6712], [9.9392, 5.0695, 14.7233], [6.8951, 3.8609, 14.6716], [8.0389, 6.9586, 10.0522], [11.0464, 8.0391, 10.0521], [9.9661, 11.0464, 10.0522], [6.9586, 9.966, 10.0522], [11.0626, 9.9555, 12.4775], [8.0497, 11.0626, 12.4776], [6.9423, 8.0499, 12.4776], [9.9551, 6.9422, 12.4774], [8.0964, 6.9041, 14.71], [11.1006, 8.096, 14.7101], [9.9091, 11.1006, 14.7103], [6.9045, 9.9092, 14.7104], [3.0015, 3.0009, 16.3444], [3.0008, 3.0008, 11.2834], [0.0028, 0.0064, 11.3165], [0.0048, 0.0164, 13.7766], [3.0008, 3.0006, 13.6584], [3.0007, 9.0024, 11.2955], [0.0062, 5.9989, 11.3164], [0.016, 5.997, 13.7762], [3.0007, 9.0024, 13.7483], [9.0026, 3.0007, 11.2954], [5.9955, 0.0028, 11.3165], [5.9854, 0.0048, 13.7765], [9.0027, 3.0006, 13.7482], [9.0025, 9.0025, 11.3063], [5.9988, 5.9955, 11.3166], [5.997, 5.9855, 13.7767], [9.0025, 9.0025, 13.7596]]}}}, {"form": 2, "energy, eV": {"r²SCAN": 0.31, "RPBE": 0.31}, "in r²SCAN": {"parts": [{"part": "Al adatom", "height over the top": 1.48, "straight beneath": "Al, 3.5 down", "neighbours": {"Al": "1 at 2.53, 2 at 2.60", "Cu": "2 at 3.15"}}], "other atoms far off any site, with that distance": [["Al", 0.66], ["Al", 0.63]]}}, {"form": 3, "energy, eV": {"r²SCAN": 0.36, "PBEsol": 0.49, "RPBE": 0.37}, "in r²SCAN": {"parts": [{"part": "Al adatom", "height over the top": 1.45, "straight beneath": "Al, 3.5 down", "neighbours": {"Al": "1 at 2.53, 2 at 2.56"}}], "other atoms far off any site, with that distance": [["Al", 0.69], ["Al", 0.68]]}}], "hops, with energies likewise": [{"hop": 1, "from form": 3, "to form": 2, "moves": ["Al goes 0.55 Å", "Al goes 0.53 Å"], "saddle, eV": {"r²SCAN": 0.37, "PBEsol": 0.48, "RPBE": 0.36}, "r²SCAN Vineyard prefactor from form 1, THz": 8.0}, {"hop": 2, "from form": 1, "to form": 2, "moves": ["Al goes 2.22 Å"], "saddle, eV": {"r²SCAN": 0.45, "PBEsol": 0.5}, "r²SCAN Vineyard prefactor from form 1, THz": 2.6}, {"hop": 3, "from form": 2, "to form": 2, "moves": ["Al goes 1.45 Å, from Al's site to off the sites", "Al goes 1.45 Å, from off the sites to Al's site", "Al goes 1.34 Å"], "saddle, eV": {"r²SCAN": 0.32, "PBEsol": 0.5, "RPBE": 0.35}, "r²SCAN Vineyard prefactor from form 1, THz": 12.0}, {"hop": 4, "from form": 3, "to form": 2, "moves": ["Al goes 2.02 Å, from off the sites to Al's site", "Al goes 1.42 Å, from Al's site to off the sites"], "saddle, eV": {"r²SCAN": 0.32, "PBEsol": 0.51, "RPBE": 0.37}, "r²SCAN Vineyard prefactor from form 1, THz": 1.9, "note": "To within 0.15 Å, its saddle is also that of this hop in another orientation, and they share its rate in the diffusion."}], "directions": {"in any direction": {"the hops in one period of r²SCAN's route, each in some orientation and sense": [1, 4, 1, 4], "limiting hop": {"r²SCAN": 1, "PBEsol": 2, "RPBE": 4}, "migration barrier, eV": {"r²SCAN": 0.37, "PBEsol": 0.5, "RPBE": 0.37, "spread": "0.13 eV, or 31% of their mean size"}, "form 1 isn't on this route, whose barrier from its own lowest form is, in eV": {"r²SCAN": 0.06, "PBEsol": 0.09, "RPBE": 0.06}, "activation energy, with its formation, eV": {"r²SCAN": 0.94, "PBEsol": 1.03, "RPBE": 0.79, "spread": "0.24 eV, or 26% of their mean size"}, "rates": {"r²SCAN unstable mode, i THz": 1.4, "r²SCAN Vineyard prefactor from form 1, in the fixed cell, THz": 8.0, "prefactor in a method with another limiting hop or lowest form, from r²SCAN's vibrations of those, as used, THz": {"PBEsol": 2.6, "RPBE": 1.9}, "log10 of the passages over one such saddle each way, per second, over the number of defects in the lowest form": {"100 °C": {"r²SCAN": 7.9, "PBEsol": 5.7, "RPBE": 7.3, "spread": 2.2}, "300 °C": {"r²SCAN": 9.6, "PBEsol": 8.0, "RPBE": 9.0, "spread": 1.6}, "400 °C": {"r²SCAN": 10.1, "PBEsol": 8.7, "RPBE": 9.5, "spread": 1.4}}}, "log10 of the defect's own diffusion coefficient at 300 °C, in cm²/s": {"r²SCAN": -5.5, "PBEsol": -6.6, "RPBE": -5.6}, "log10 of δD, in cm³/s": {"100 °C": {"r²SCAN": -21.9, "PBEsol": -23.2, "RPBE": -20.2, "spread": 3.0}, "300 °C": {"r²SCAN": -17.6, "PBEsol": -18.3, "RPBE": -16.4, "spread": 1.9}, "400 °C": {"r²SCAN": -16.3, "PBEsol": -17.0, "RPBE": -15.3, "spread": 1.7}}, "limiting saddle, in r²SCAN": {"moving atoms": [{"element": "Al", "off the straight line": 0.01, "neighbours": {"Cu": "1 at 2.42, 1 at 2.55", "Al": "1 at 2.57, 1 at 2.72, 1 at 2.80, 1 at 2.87"}}, {"element": "Al", "off the straight line": 0.01, "neighbours": {"Cu": "1 at 2.42, 1 at 2.55", "Al": "1 at 2.57, 1 at 2.72, 1 at 2.80, 1 at 2.87"}}], "structure": {"elements, in order": "Al16Cu16Al49Cu16", "positions": [[5.046, 3.9565, 7.6998], [2.0452, 5.046, 7.6998], [0.9557, 2.0452, 7.6998], [3.9565, 0.9557, 7.6998], [5.046, 9.9582, 7.6998], [2.0452, 11.0477, 7.6998], [0.9557, 8.0469, 7.6998], [3.9565, 6.9574, 7.6998], [11.0477, 3.9565, 7.6998], [8.0469, 5.046, 7.6998], [6.9574, 2.0452, 7.6998], [9.9582, 0.9557, 7.6998], [11.0477, 9.9582, 7.6998], [8.0469, 11.0477, 7.6998], [6.9574, 8.0469, 7.6998], [9.9582, 6.9574, 7.6998], [3.0008, 3.0008, 6.5], [0.0, 0.0, 6.5], [0.0, 0.0, 8.8997], [3.0008, 3.0008, 8.8997], [3.0008, 9.0025, 6.5], [0.0, 6.0017, 6.5], [0.0, 6.0017, 8.8997], [3.0008, 9.0025, 8.8997], [9.0025, 3.0008, 6.5], [6.0017, 0.0, 6.5], [6.0017, 0.0, 8.8997], [9.0025, 3.0008, 8.8997], [9.0025, 9.0025, 6.5], [6.0017, 6.0017, 6.5], [6.0017, 6.0017, 8.8997], [9.0025, 9.0025, 8.8997], [2.0452, 0.9831, 10.0605], [5.0422, 2.0594, 10.053], [3.9809, 5.0216, 10.0775], [0.9824, 3.9651, 10.0572], [5.0423, 3.9602, 12.6816], [2.032, 5.0757, 12.5002], [0.9643, 2.0573, 12.4713], [4.0029, 1.0231, 12.4818], [2.1079, 0.9175, 14.6931], [4.8564, 1.6986, 14.9719], [3.5633, 5.4395, 14.8259], [0.8256, 3.8841, 14.6967], [2.0594, 6.9431, 10.0421], [5.0375, 8.0202, 10.0571], [3.9526, 11.0615, 10.0338], [0.9626, 9.9625, 10.0413], [5.0695, 9.9634, 12.4391], [2.1061, 11.1065, 12.4351], [0.9832, 8.0194, 12.447], [3.9269, 6.9706, 12.5], [1.7449, 7.2579, 14.9211], [5.118, 8.1765, 14.6967], [3.9766, 11.0602, 14.7072], [0.9318, 9.925, 14.6701], [8.0301, 0.9724, 10.0437], [11.0612, 2.0532, 10.0432], [9.9445, 5.0499, 10.0338], [6.9432, 3.9604, 10.0529], [11.0425, 3.9331, 12.4392], [7.9795, 4.9996, 12.4819], [6.9071, 2.0954, 12.4915], [9.962, 0.939, 12.4514], [8.1228, 0.8799, 14.6741], [11.0443, 2.0157, 14.7251], [9.9459, 5.0258, 14.7074], [7.3041, 4.1465, 14.9722], [8.0195, 6.9573, 10.0605], [11.0434, 8.0399, 10.0414], [9.9549, 11.051, 10.0447], [6.9494, 9.9448, 10.0432], [11.0854, 9.9205, 12.4515], [8.0636, 11.0441, 12.4515], [6.9452, 8.0381, 12.4713], [9.8995, 6.8965, 12.4352], [8.0851, 6.8947, 14.693], [11.0812, 8.071, 14.6701], [9.9479, 11.0582, 14.6965], [6.9864, 9.9611, 14.7247], [5.062, 3.9406, 16.2149], [3.0165, 3.0329, 11.3555], [0.0051, -0.005, 11.305], [0.0306, -0.0131, 13.7541], [3.0116, 3.0688, 13.8606], [3.0065, 9.0144, 11.2924], [-0.0118, 5.996, 11.2926], [-0.0486, 5.99, 13.7268], [3.0125, 9.0513, 13.7265], [8.9945, 2.993, 11.2905], [6.0095, 0.008, 11.2906], [6.0402, 0.0012, 13.7265], [9.0013, 2.9624, 13.7264], [9.0075, 8.9975, 11.3051], [5.9697, 5.986, 11.3554], [5.9338, 5.9908, 13.8605], [9.0157, 8.972, 13.7542]]}}}}, "for reference, copper's adatom on (111), calculated alike": {"migration barrier, eV": {"r²SCAN": 0.05, "PBEsol": 0.05, "RPBE": 0.05}, "activation energy, with its formation, eV": {"r²SCAN": 0.94, "PBEsol": 0.99, "RPBE": 0.75}}, "run_times": ["r²SCAN relaxation of the crystal, and its stresses in each functional, in the DFT code (6 atoms): 61 s on 16 vCPUs (AMD EPYC).", "r²SCAN relaxation of the clean face in the DFT code (24 atoms): 17 s on 16 vCPUs (AMD EPYC).", "r²SCAN relaxation, 3 runs (96 to 97 atoms): 19 to 160 s each on 16 vCPUs (Intel Xeon, Intel Xeon 6975P-C).", "r²SCAN single point, with a search for lower electronic states, in the DFT code, 8 runs (96 to 97 atoms): 299 to 1,121 s each on 16 vCPUs (AMD EPYC, Intel Xeon).", "PBEsol single point, with a search for lower electronic states, in the DFT code (96 atoms): 17 s on one H100.", "RPBE single point, with a search for lower electronic states, in the DFT code (96 atoms): 15 s on one H100.", "r²SCAN vibrations in the DFT code (96 atoms): 31 s on one H100.", "search for forms and paths on a learned potential, 2 runs (97 atoms): 493 to 497 s each on 16 vCPUs (AMD EPYC).", "r²SCAN single points on proposed structures in the DFT code, 5 runs (97 atoms): 10 to 23 s each on one H100.", "r²SCAN relaxation, 5 runs (97 atoms): 9 to 17 s each on one H100.", "r²SCAN climbing-image elastic band in the DFT code, 9 runs (97 atoms): 23 to 44 s each on one H100.", "PBEsol single point, with a search for lower electronic states, in the DFT code, 7 runs (97 atoms): 122 to 353 s each on 16 vCPUs (AMD EPYC, Intel Xeon).", "RPBE single point, with a search for lower electronic states, in the DFT code, 7 runs (97 atoms): 122 to 336 s each on 16 vCPUs (AMD EPYC, Intel Xeon).", "r²SCAN vibrations, for some of the atoms, in the DFT code, 5 runs (97 atoms): 1,624 to 3,514 s each on 16 vCPUs (AMD EPYC, Intel Xeon)."]}